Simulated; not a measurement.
{"formula": "TiS3", "space_group": "P2_1/m", "property": "Bader charges", "method": {"name": "r²SCAN+rVV10, with Bader's analysis of the density", "program": "our DFT code", "known_error": "In our tests on over 100 crystals, our DFT code's and VASP's mean charges of an element differed by 0.01 e in the median, and by about 0.3 e at most, in perchlorates, where our DFT code's match a calculation with all the electrons."}, "notes": ["Sites are numbered by element in the order of the structure's list, and are given only where an element's atoms differ by 0.05 e or more.", "A Bader charge is not an oxidation state: in a salt it's usually smaller, and in an alloy it also counts how the atoms share the space.", "Our own script averages the atoms' charges, and gives any maximum of the density on a bond between two like atoms of a non-metal or metalloid to those atoms."], "caution": "The crystal's structure or ground state is in some doubt; see the notes after the results.", "structure": {"cell": {"a": 4.996, "b": 3.402, "c": 8.818, "beta": 97.44}, "sites": [["Ti", "2e", 0.2155, 0.25, 0.3476], ["S", "2e", 0.0293, 0.25, 0.822], ["S", "2e", 0.6227, 0.25, 0.8254], ["S", "2e", 0.7381, 0.25, 0.4498]], "relaxed_in": "r²SCAN+rVV10", "starting_structure": "a measured one from the Crystallography Open Database"}, "values": {"mean_charges_e": {"Ti": 1.79, "S": -0.6}, "charges_of_unlike_sites_e": {"S1": -0.42, "S2": -0.41, "S3": -0.96}, "mean_basin_volumes_Å3": {"Ti": 8.8, "S": 21.8}}, "ground_state": {"method": "r²SCAN+rVV10", "program": "our DFT code", "energy_above_hull_meV_per_atom": 0, "magnetic_order": "none"}, "notes_on_the_results": {"notes": ["The remaining notes are on the crystal's structure and ground state.", "Learned potentials relaxed some other structures of this formula and put them higher, and DFT didn't calculate them, so one may still be lower.", "In r²SCAN+rVV10, a gap as narrow as this crystal's is often half the real one, or less."]}, "run_times": {"this_property": ["Our DFT code, r²SCAN+rVV10 single point with Bader charges (8 atoms, 288 k-points): 17 s on 4 vCPUs (AMD EPYC)."]}}